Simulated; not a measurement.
{"formula": "NiRu2Pt2", "space_group": "I4/mmm", "property": "optical response and colour of a metal", "method": {"name": "r²SCAN", "program": "dft", "known_error": "In our tests on 21 metals, its reflectance near 633 nm missed the measured one by 4 percentage points in the median, but by 19 to 28 in copper, TiN and AuAl₂, and in an earlier test by 38 in VN."}, "notes": ["The spectrum is that of independent particles, without local fields or spin–orbit coupling. The free electrons' damping isn't calculated, but taken as 0.1 eV. The transitions between bands are smeared by 0.1 eV, and their lifetimes, which would smooth peaks and dips, are left out.", "A reflectance is a flat surface's at normal incidence, and the colour is that of its mirror reflection in daylight. They and ε are means over polarisations. The film is free-standing and has that mean ε, and the sunlight is AM1.5G. The sphere is far smaller than the wavelength, and a value for a range is a mean over photon energy.", "These are the figures of the magnetic order that is given, and can change much with that order. The plasma energy and colour can be far off if the moments are false.", "The lowest plasmon is taken as the first energy at which ε₁ rises through zero with an ε₂ under 2, or under 5 if that zero is sharp.", "The remaining notes are on the crystal's structure and ground state.", "r²SCAN can give a metal moments that are too large, or that the real one lacks, and can choose the wrong order."], "caution": "The crystal's structure or ground state is in some doubt; see the notes after the results.", "structure": {"cell": {"a": 2.705, "c": 18.727}, "sites": [["Ni", "2a", 0, 0, 0], ["Ru", "4e", 0, 0, 0.2036], ["Pt", "4e", 0, 0, 0.4041]], "relaxed_in": "r²SCAN", "starting_structure": "a calculated one from the Alexandria database"}, "values": {"unscreened_plasma_energy_of_free_electrons_eV": 6.57, "least_unscreened_plasma_energy_over_polarisations_eV": 4.96, "polarisation_of_plasmon_and_onset": "across c", "lowest_plasmon_eV": null, "interband_onset_eV": null, "reflectance_percent": {"450 nm": 73, "550 nm": 75, "633 nm": 76, "650 nm": 75}, "permittivity_at_633_nm": {"ε1": -25, "ε2": 40}, "interband_ε2": {"0.5 eV": 161, "0.75 eV": 102, "1 eV": 80, "1.25 eV": 58, "1.5 eV": 53, "2 eV": 37, "3 eV": 18, "5 eV": 5.7}, "plasmonic_quality_−ε1/ε2_at_633_nm": 0.62, "colour_CIELAB": {"L*": 89, "a*": 0, "b*": 1, "C*": 1}, "sunlight_absorbed_by_an_opaque_piece_percent": 23, "daylight_through_a_10_nm_film_percent": 10, "width_of_hyperbolic_range_eV": 0.0, "absorption_of_a_small_sphere_in_water_um2_per_um3": {"400 to 700 nm": 7.3, "700 to 1350 nm": 2.1}, "mean_interband_ε2_from_800_to_2500_nm": 84}, "ground_state": {"method": "r²SCAN", "program": "dft", "energy_above_hull_meV_per_atom": 26, "magnetic_order": "ferromagnetic", "kind_of_order_is_decided_in_this_method": false}, "notes_on_the_results": {"notes": ["The free electrons' plasma energy is 6.57 eV (7.2 across c and 5.0 along c). The plasmon is given for light polarised across c, where the crystal conducts best. That polarisation's ε₁ first rises through zero at 9.66 eV, but with an ε₂ of 2.6 that is too damped to count as a plasmon. With such a loss a zero counts only if its width is under a fifth of its energy, and this one's width is 8.08 eV. That polarisation has no plasmon up to 24 eV.", "For light polarised across c, the ε₂ of the transitions between bands is already over 1 at 0.3 eV, the lowest energy that is looked at, so no onset is given.", "At 633 nm, depending on the polarisation, it reflects 77% across c and 72% along c, a contrast of 5 points.", "The absorption of a small sphere of it in water has no strong, clear peak between 0.5 and 5 eV, but rises to 67 μm² per μm³ by 5 eV. The sphere's plasmon needs ε₁ near −3.5 and a small ε₂.", "The remaining notes are on the crystal's structure and ground state.", "The magnetic order is undecided, since the lowest states are too close to rank with confidence."]}, "run_times": {"this_property": ["r²SCAN single point with independent-particle optics (5 atoms, 1,600 k-points, 93 bands, k·p interpolation between the k-points, spin-polarised): 3.3 min on 4 vCPUs (AMD EPYC)."]}}